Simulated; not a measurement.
{"formula": "NaPO3", "space_group": "P-1", "property": "point defect", "of": {"defect": "Ca on Na's site", "site": ["Na", "2i", 0.4215, 0.7434, 0.7017]}, "method": {"name": "HSE06 supercell at one k-point, with the atoms held where r²SCAN left them after a search in PBEsol, and corrected for its size", "program": "VASP 6.6.1, with our DFT code for the band gap and the permittivities, and pydefect 0.10.1 for the correction"}, "notes": ["The remaining notes are on the crystal's structure and ground state.", "The gap in r²SCAN is typically 20 to 30% too narrow, by our tests."], "caution": "Some of these results are doubtful; see the notes after them.", "values": {"stable_charges": null, "transition_levels": null}, "structure": {"cell": {"a": 7.017, "b": 7.066, "c": 7.832, "alpha": 93.61, "beta": 103.12, "gamma": 90.01}, "sites": [["Na", "2i", 0.0551, 0.2516, 0.2799], ["Na", "2i", 0.256, 0.4769, 0.0148], ["Na", "2i", 0.4215, 0.7434, 0.7017], ["P", "2i", 0.0405, 0.7369, 0.3187], ["P", "2i", 0.2806, 0.9461, 0.1162], ["P", "2i", 0.3792, 0.2644, 0.6784], ["O", "2i", 0.0431, 0.5623, 0.2016], ["O", "2i", 0.1271, 0.7334, 0.5099], ["O", "2i", 0.132, 0.9133, 0.2424], ["O", "2i", 0.1772, 0.1839, 0.7105], ["O", "2i", 0.2424, 0.8062, 0.962], ["O", "2i", 0.2755, 0.1541, 0.0956], ["O", "2i", 0.3658, 0.2694, 0.4873], ["O", "2i", 0.4415, 0.4381, 0.7968], ["O", "2i", 0.4893, 0.9124, 0.247]], "relaxed_in": "r²SCAN", "starting_structure": "a calculated one from the Materials Project"}, "ground_state": {"method": "r²SCAN", "program": "our DFT code", "energy_above_hull_meV_per_atom": 0, "magnetic_order": "none"}, "notes_on_the_results": {"notes": ["Charges from +1 to −1 were calculated, in a supercell of 90 atoms whose images lie 10.0 Å apart. There, at one mean-value k-point, away from Γ, VASP relaxed 13 defect structures with PBEsol, and then, with r²SCAN, the best at each charge that the defect held. A relaxation stops, often at its first step in the second functional, once it is predicted to gain under 4 meV more in the first or 8 meV in the second, and that gain is counted. One that runs out of steps may have up to 50 meV left. The size correction (after Kumagai and Oba) uses a static permittivity of 4.6 to 5.8 by axis. Of three sites it is on the one that is lowest at a charge of +1, by 0.02 and 0.10 eV in PBEsol. Its other charges were started only there, and on another site its levels may differ.", "VASP then ran HSE06 on four of the defect's structures and on the perfect cell, with the atoms held. Those are the states that were stable in r²SCAN or might become so, and the hybrid hasn't tested any other charge. The valence-band top is the perfect cell's highest level, moved by r²SCAN's step from its k-point to the true top, and the gap of 7.2 eV is HSE06's by our DFT code.", "Its levels in HSE06 aren't settled, since not every run finished soundly.", "Counting from the valence-band top, the study from r²SCAN's energies, in the same gap, has (+1/−1) at 4.85 eV.", "These further numbers aren't settled. By HSE06's own states, at +1, 0 and −1, (+1/−1) lies 2.24 eV below the conduction-band bottom, and the metastable (+1/0) lies 0.93 eV below the conduction-band bottom."], "on_the_method": {"known_error": "Twenty donors' levels were 0.13 eV from measured ones on average, but the eight deeper than 0.1 eV were 0.3 off and the worst 1.2."}}, "run_times": {"this_property": ["Our DFT code, r²SCAN single point (30 atoms, 24 k-points): 26 s on 4 vCPUs (Intel Xeon Platinum 8259CL).", "Our DFT code, HSE06 single point with band energies (30 atoms, 18 k-points, bands at 1 k-point): 1.8 min on 16 vCPUs (AMD EPYC).", "Our DFT code, r²SCAN single point with band energies (30 atoms, 48 k-points, bands at 4 k-points): 10 s on 16 vCPUs (AMD EPYC).", "Our DFT code, r²SCAN DFPT Γ-point phonons, permittivity and Born charges with their ground state (30 atoms, 24 k-points, further k-points of its own for the field's response): 53 s on 16 vCPUs (AMD EPYC).", "pydefect, finite-size charge corrections, 22 runs: 2 to 5 s each on 4 vCPUs (AMD EPYC), summing to 65 s.", "Its runs, timed or not, include those on the perfect crystal, and the semilocal search for the defect's structures."]}}